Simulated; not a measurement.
{"formula": "Cs2NbSe2S", "space_group": "C2/m", "property": "electric field gradients and quadrupole couplings", "method": {"name": "r²SCAN+rVV10", "program": "dft", "known_error": "In our tests on 74 crystals, 83 quadrupole couplings of various elements lay typically 10% from the measured ones, and within 25% four times in five, though small ones can be far off."}, "notes": ["The gradients are for atoms at rest. Vzz is the tensor's principal value of largest size. A coupling is the size of eQVzz/h, for the isotope's tabulated quadrupole moment Q (Stone, IAEA, INDC(NDS)-0833, 2021). A site's number counts its element's sites in the structure's order.", "The remaining notes are on the crystal's structure and ground state.", "The gap in r²SCAN+rVV10 is typically 20 to 30% too narrow, by our tests."], "caution": "Some of these results are doubtful; see the notes after them.", "values": {"sites": {"Cs1": {"Vzz_1e21_V_per_m2": 5.04, "asymmetry": 0.25, "isotope": "133Cs", "quadrupole_coupling_size_MHz": 0.418, "highest_NQR_line_MHz": 0.089}, "Cs2": {"Vzz_1e21_V_per_m2": 3.31, "asymmetry": 0.03, "isotope": "133Cs", "quadrupole_coupling_size_MHz": 0.275, "highest_NQR_line_MHz": 0.059}, "Nb": {"Vzz_1e21_V_per_m2": -9.62, "asymmetry": 0.82, "Vzz_axis": "at 52° to its shortest bond (to S)", "isotope": "93Nb", "quadrupole_coupling_size_MHz": 74.4, "highest_NQR_line_MHz": 11.7}, "Se1": {"Vzz_1e21_V_per_m2": 4.44, "asymmetry": 0.32}, "Se2": {"Vzz_1e21_V_per_m2": 4.34, "asymmetry": 0.41}, "S": {"Vzz_1e21_V_per_m2": -2.09, "asymmetry": 0.28, "isotope": "33S", "quadrupole_coupling_size_MHz": 3.51, "highest_NQR_line_MHz": 1.78}}}, "structure": {"cell": {"a": 14.451, "b": 7.449, "c": 10.415, "beta": 126.61}, "sites": [["Cs", "4i", 0.0809, 0, 0.3485], ["Cs", "4i", 0.2853, 0, 0.1795], ["Nb", "4i", 0.3963, 0, 0.8368], ["Se", "4i", 0.206, 0, 0.7721], ["Se", "4i", 0.3986, 0, 0.6079], ["S", "4g", 0, 0.2477, 0]], "relaxed_in": "r²SCAN+rVV10", "starting_structure": "a calculated one from the Open Quantum Materials Database"}, "ground_state": {"method": "r²SCAN+rVV10", "program": "dft", "energy_above_hull_meV_per_atom": 34, "magnetic_order": "none"}, "notes_on_the_results": {"notes": ["By Löwdin's projections, Nb's d orbitals hold 3.98 electrons, and dxy + dx²−y² − (dxz + dyz)/2 − dz² is −0.28, with z along the axis of Vzz. These counts move charge from anions to cations, so they compare only between sites with like neighbours, and to about 0.03 electron. A positive imbalance makes Vzz more positive, but uneven p orbitals, which aren't counted, often outweigh it.", "Where the asymmetry is near 1, Vzz's sign and axis say little.", "The remaining notes are on the crystal's structure and ground state.", "The crystal's relaxation began in space group P-1 with 12 atoms in the primitive cell, and ended within 0.03 Å of the higher symmetry of space group C2/m."]}, "run_times": {"this_property": ["r²SCAN+rVV10 single point with electric field gradients (12 atoms, 100 k-points): 19 s on 16 vCPUs (Intel Xeon).", "r²SCAN+rVV10 single point (12 atoms, 100 k-points): 40 s on 16 vCPUs (Intel Xeon).", "Together these used 16 vCPU-minutes."]}}